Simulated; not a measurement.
{"formula": "BiZrGe2O8", "space_group": "I-4m2", "property": "Bader charges", "method": {"name": "r²SCAN, with Bader's analysis of the density", "program": "our DFT code", "known_error": "In our tests on over 100 crystals, our DFT code's and VASP's mean charges of an element differed by 0.01 e in the median, and by about 0.3 e at most, in perchlorates, where our DFT code's match a calculation with all the electrons."}, "notes": ["A Bader charge is not an oxidation state: in a salt it's usually smaller, and in an alloy it also counts how the atoms share the space.", "Our own script averages the atoms' charges, and gives any maximum of the density on a bond between two like atoms of a non-metal or metalloid to those atoms.", "Electrons between the atoms, as in an electride, count as an atom's unless the density has a maximum there.", "The values leave out spin–orbit coupling."], "caution": "The crystal's structure or ground state is in some doubt; see the notes after the results.", "structure": {"cell": {"a": 6.849, "c": 6.388}, "sites": [["Bi", "2a", 0, 0, 0], ["Zr", "2c", 0, 0.5, 0.25], ["Ge", "2b", 0, 0, 0.5], ["Ge", "2d", 0, 0.5, 0.75], ["O", "8i", 0.1921, 0, 0.6816], ["O", "8i", 0.3224, 0, 0.0533]], "relaxed_in": "r²SCAN", "starting_structure": "a calculated one from the Alexandria database"}, "values": {"mean_charges_e": {"Bi": 2.36, "Zr": 2.76, "Ge": 2.45, "O": -1.25}, "mean_basin_volumes_Å3": {"Bi": 13.8, "Zr": 9.8, "Ge": 8.1, "O": 13.7}}, "ground_state": {"method": "r²SCAN", "program": "our DFT code", "energy_above_hull_meV_per_atom": 93, "magnetic_order": "none"}, "notes_on_the_results": {"notes": ["The remaining notes are on the crystal's structure and ground state.", "The ground state's Fermi level lies about 0.7 eV below a gap of about 3.0 eV, with 1 hole between them for every 12 atoms.", "By the formula's charges, its Bi has a partly filled s shell, so in the real crystal those ions may split into two valences and open a gap. In our tests BaBiO₃, SrBiO₃ and BiO₂ were metals with one Bi site, but had gaps in lower forms with two."]}, "run_times": {"this_property": ["Our DFT code, r²SCAN single point with Bader charges (12 atoms, 576 k-points): 30 s on 4 vCPUs (AMD EPYC)."]}}